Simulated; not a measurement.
{"formula": "GdAu", "space_group": "Cmcm", "property": "surface energy and work function", "of": {"face": "(0 1 0)", "termination": "Gd, with Au at 0.55 Å beneath it as cut"}, "method": {"name": "r²SCAN on a slab", "program": "dft", "known_error": "In our r²SCAN tests on four faces of Fe and Ni, work functions were 0.25 to 1.0 eV too low, and Fe's mean surface energy matched measurement; other magnets' are untested."}, "notes": ["The slab was started in the crystal's magnetic order, and no other was tried at the face.", "The surface stress is rough: in our test on one face of a metal, it went from 0.8 to 1.9 N/m with the mesh and the thickness.", "The moments are sizes, for each element's outermost atoms, however deep those lie. Each is within a sphere whose radius is about 0.4 of its atom's shortest bond, so a change in that bond at the face changes the value by that alone.", "The cut breaks 11.3 Gd–Au (3.03 Å) bonds per nm², for the two new faces together.", "The slab is bare and stoichiometric. A learned potential (PET-OMat, with Tb for Gd) chose its cut and starting positions, from which r²SCAN relaxed it. A reconstruction may have been missed, and no other thickness was tried.", "The values leave out spin–orbit coupling.", "The remaining notes are on the crystal's structure and ground state.", "r²SCAN can choose the wrong magnetic order in a metal."], "values": {"surface_energy_J_per_m2": 0.99, "work_function_eV": 3.17, "tensile_surface_stress_averaged_over_directions_N_per_m": 0.7, "outer_atoms_move_out_from_slab_middle_A": {"Gd": -0.1}, "moment_within_spheres_of_topmost_atoms_μB": {"Gd": 7.17}, "their_moment_within_spheres_in_the_crystal_μB": {"Gd": 7.14}}, "structure": {"cell": {"a": 3.795, "b": 11.088, "c": 4.653}, "sites": [["Gd", "4c", 0, 0.1381, 0.25], ["Au", "4c", 0, 0.4113, 0.25]], "relaxed_in": "r²SCAN", "starting_structure": "a calculated one from the Open Quantum Materials Database", "slab": {"atoms": 12, "thickness_A": 16.6, "surface_cell": {"a": 3.8, "b": 4.65, "gamma": 90.0}}}, "ground_state": {"method": "r²SCAN", "program": "dft", "energy_above_hull_meV_per_atom": 0, "magnetic_order": "antiferromagnetic"}, "run_times": {"this_property": ["The learned potential PET-OMat, first guess at the structure, which DFT may not use (4 atoms): 9 s on 4 vCPUs (Intel Xeon).", "The learned potential PET-OMat, screening and relaxations of candidate slabs, 3 runs (at most 96 atoms): from 19 s (1 face) to 74 s (13 faces) on 16 vCPUs, summing to 1.9 min.", "r²SCAN relaxation in a fixed cell (12 atoms, 80 k-points, spin-polarised, cell with vacuum, 4 steps): 2.1 min on 4 vCPUs (Intel Xeon 6975P-C).", "r²SCAN relaxation in a fixed cell, 2 runs (12 atoms, spin-polarised, cell with vacuum): 42 s (100 k-points, 4 steps) and 1.7 min (56 k-points, 5 steps) on 16 vCPUs.", "r²SCAN single point, 3 runs (spin-polarised): from 75 s (4 atoms, 2,160 k-points) to 5.8 min (4 atoms, 2,280 k-points) on 4 vCPUs, summing to 11 min.", "r²SCAN single point, 3 runs (spin-polarised): from 32 s (4 atoms, 3,150 k-points) to 2.1 min (12 atoms, 225 k-points, cell with vacuum) on 16 vCPUs, summing to 3.2 min.", "Together these used 2.9 vCPU-hours.", "These runs were for 3 cuts of its faces together."]}}